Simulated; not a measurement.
{"formula": "Rb2CrAs2", "space_group": "Ibam", "property": "magnetic ground state among collinear orders", "method": {"name": "r²SCAN+rVV10", "program": "dft", "known_error": "On metals of V to Ni other than oxides and halides in our tests, it told rightly whether a magnet has a net moment or is an antiferromagnet in 82 of 96, made strong magnets' net moments 14% too large on average, and gave moments to 13 of 22 that have no magnetic order. Its competing phases and elements may have used any of our builds. Put on one zero, their energies agreed within 0.13 meV per atom in nine of ten, but about one magnetic run in fifty ended in another state."}, "notes": ["The moments are spins alone, and a site's is that within a sphere whose radius is about 0.4 of its atom's shortest bond.", "The polarisation is averaged over about 0.1 eV.", "r²SCAN puts the magnetic metals Cr, Fe and Co too low in energy beside many of their compounds, so one that has been made can seem unstable, most of all where that element is among its competing phases.", "r²SCAN+rVV10 can give a metal moments that are too large, or that the real one lacks, and can choose the wrong order."], "caution": "Some of these results are doubtful; see the notes after them.", "values": {"magnetic_order": "ferromagnetic", "kind_of_order_is_decided_in_this_method": false, "net_moment_μB_per_formula_unit": 2.0, "magnetisation_T": 0.15, "site_moments_μB": {"Cr": 2.64, "As": -0.23}, "spin_polarisation_at_fermi_level_percent": 100, "whole_band_gap_of_the_insulating_spin_eV": 1.73, "list_of_orders": [{"order": "parallel spins", "energy_meV_per_magnetic_atom": 0}, {"order": "spins opposed in none of the Cr–Cr pairs at 3.20 Å, half at 7.35 Å and 1/4 at 7.76 Å", "energy_meV_per_magnetic_atom": 2.5}, {"order": "spins opposed in none of the Cr–Cr pairs at 3.20 Å, all at 7.35 Å and half at 7.76 Å", "energy_meV_per_magnetic_atom": 4.4}, {"order": "spins opposed in none of the Cr–Cr pairs at 3.20 Å, none at 7.35 Å and all at 7.76 Å", "energy_meV_per_magnetic_atom": 7.9}, {"order": "spins opposed in all of the Cr–Cr pairs at 3.20 Å, none at 7.35 Å and all at 7.76 Å (1.4 to 2.5 μB on Cr)", "energy_meV_per_magnetic_atom": 216}]}, "structure": {"cell": {"a": 7.346, "b": 13.675, "c": 6.394}, "sites": [["Rb", "8j", 0.1522, 0.3491, 0], ["Cr", "4a", 0, 0, 0.25], ["As", "8j", 0.1722, 0.0938, 0]], "relaxed_in": "r²SCAN+rVV10", "starting_structure": "a guess, made by putting other elements into another crystal's structure, and relaxing or resizing it with learned potentials"}, "ground_state": {"method": "r²SCAN+rVV10", "program": "dft", "energy_above_hull_meV_per_atom": 46}, "notes_on_the_results": {"notes": ["By their coarse meshes of k-points, the list's energies can be several meV off.", "The magnetic order is undecided, since the lowest states are too close to rank with confidence. One of them has opposed spins and no net moment, and the values are for another.", "This is the lowest state found from ten collinear starts. The list's distances and energies, per Cr, are from rougher runs with fewer k-points, on the structure relaxed from parallel spins. With the full k-points, and relaxed only where that promised a gain, the best other state of short period (spins opposed in none of the pairs at 3.20 Å, all at 7.35 Å and half at 7.76 Å) lies 5.0 meV per Cr higher. An order that turns over less often, as with two layers up and two down, or unevenly, as with one spin in four, lies closer to parallel spins, at +2.8 meV per Cr with the full k-points, but isn't counted as the best other state. The list leaves out further states, from +62 up.", "It is a half-metal, with its gap in the minority spin."]}}